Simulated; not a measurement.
{"formula": "CeFeSb2", "space_group": "C2/m", "property": "magnetic ground state among collinear orders", "method": {"name": "r²SCAN", "program": "our DFT code", "known_error": "On compounds of Ce, Yb and the actinides in our tests, it told rightly whether a magnet has a net moment or is an antiferromagnet in 29 of 41, and gave moments to 30 of 43 that have no magnetic order."}, "notes": ["The moments are spins alone, and a site's is that within a sphere whose radius is about 0.4 of its atom's shortest bond.", "A label such as Sb2 counts that element's sites, in the structure's order.", "The values with spin–orbit coupling rest on a further run, with no atom moved and the spins started along c. All the others leave it out. A small change in Ce's spin doesn't show that the coupling matters little.", "Moments that are too large can reverse the polarisation's sign, as they do in iron.", "r²SCAN leaves the 4f electron of trivalent Ce at the Fermi level, which can make an insulator a metal. A partly filled 4f shell has several states in r²SCAN, and a calculation can end in one that is up to 0.1 eV per atom above the lowest. r²SCAN puts the magnetic metals Cr, Fe and Co too low in energy beside many of their compounds, so one that has been made can seem unstable, most of all where that element is among its competing phases.", "In our tests r²SCAN made most magnetic metals' net moments too large, a few by over half. A weak moment can be several times too large, and even a large one may not be real.", "The moment on Ce is the spin alone, without the orbital moment, which opposes the spin and is usually larger."], "caution": "Some of these results are doubtful; see the notes after them.", "structure": {"cell": {"a": 6.036, "b": 6.033, "c": 10.878, "beta": 91.58}, "sites": [["Ce", "4i", 0.2363, 0, 0.2625], ["Fe", "4g", 0, 0.2213, 0], ["Sb", "4h", 0, 0.2494, 0.5], ["Sb", "4i", 0.2681, 0, 0.8467]], "relaxed_in": "r²SCAN", "starting_structure": "a calculated one from the Materials Project"}, "values": {"magnetic_order": "ferrimagnetic", "kind_of_order_is_decided_in_this_method": false, "net_moment_μB_per_formula_unit": 2.09, "magnetisation_T": 0.25, "site_moments_μB": {"Ce": -0.95, "Fe": 3.07, "Sb2": 0.03}, "with_spin_orbit": {"sizes_of_spin_moments_μB": {"Ce": 0.86, "Fe": 3.09}, "net_spin_moment_μB_per_formula_unit": 2.21}, "without_it_on_the_same_k_points": {"sizes_of_spin_moments_μB": {"Ce": 0.88, "Fe": 3.09}, "net_spin_moment_μB_per_formula_unit": 2.19}}, "ground_state": {"method": "r²SCAN", "program": "our DFT code", "energy_above_hull_meV_per_atom": 79}, "repeats": [{"of": "relaxation and ground state", "report": ["It gave no result. It was stopped before it finished."], "run_times": {"this_calculation": ["VASP, r²SCAN single point (16 atoms, 18 k-points, spin-polarised, light settings): 2.0 h on 4 vCPUs (Intel Xeon).", "The learned potential PET-OMat, finite-difference Hessian to precondition DFT's relaxation, 2 runs (16 atoms): 8 to 13 s each on 4 vCPUs.", "VASP, r²SCAN relaxation, with its SCF unconverged, 2 runs (16 atoms, 60 k-points, spin-polarised): 3.3 to 3.9 h each on 32 vCPUs (AMD EPYC).", "VASP, check of an input that wasn't run, unfinished: 2 s on 32 vCPUs (AMD EPYC).", "VASP, r²SCAN relaxation, unfinished (16 atoms, 224 k-points, spin-polarised): 5.0 h on 32 vCPUs (AMD EPYC).", "Together these used 397 vCPU-hours."]}}], "notes_on_the_results": {"notes": ["By their coarse meshes of k-points, the list's energies can be several meV off.", "The polarisation is averaged over about 0.1 eV, and is negative since it favours the minority spin.", "The crystal's relaxation began in space group P4/nmm with 8 atoms in the primitive cell, and didn't keep that symmetry.", "The magnetic order is undecided, since the lowest states are too close to rank with confidence. One of them has opposed spins and no net moment, and the values are for another. Spins are parallel out to 3.36 Å, and opposed in all of the Ce–Fe pairs at 3.43 Å and in all at 3.71 Å.", "This is the lowest state found from 17 collinear starts. The list's distances and energies, per Ce or Fe atom, are from rougher runs with fewer k-points, on the structure to which parallel spins first relaxed. The lowest of them had no final run. Some spins of a parallel start turned over by themselves, so there is no relaxed parallel state to compare with. The list leaves out further states, from −18.8 up.", "The state that parallel spins led to gains 47 meV per Ce or Fe atom by a distortion that changes the crystal's symmetry, to which an opposed order led. Much of that gain may come from another filling of the f orbitals, and not from the atoms' moves."]}}